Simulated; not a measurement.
{"formula": "Na2Ca2(CO3)3", "space_group": "Amm2", "property": "piezoelectric response", "method": {"name": "r²SCAN, from the Berry phases and stresses of strained cells, the Born charges and the vibrations at Γ, at 0 K", "program": "dft", "known_error": "In our tests of r²SCAN on three crystals like wurtzite, d₃₃ was 2 to 20% from the measured one, and a soft crystal's coefficients, or those whose electrons' and atoms' parts largely cancel, can be much further off."}, "notes": ["The coefficients are the independent ones of one domain, in Voigt's notation, with x along a and y in the plane of a and b. e is for a held strain, and d for a free crystal. Both change sign in the inverted crystal.", "The remaining notes are on the crystal's structure and ground state.", "The gap in r²SCAN is typically 20 to 30% too narrow, by our tests."], "values": {"largest_longitudinal_e_C_per_m2": 0.11, "largest_longitudinal_d_pC_per_N": 2.1, "largest_shear_d_pC_per_N": 3.3, "size_of_hydrostatic_d_pC_per_N": 0.1, "largest_longitudinal_g_mV_m_per_N": 34.7, "largest_thickness_coupling_k2_percent": 0.2, "largest_shear_thickness_coupling_k2_percent": 0.6, "largest_clamped_film_e31f_C_per_m2": 0.18, "largest_harvesting_figure_GPa": 0.55, "e_C_per_m2": {"e15": 0.09, "e24": 0.1, "e31": 0.1, "e32": 0.14, "e33": -0.1}, "d_pC_per_N": {"d15": 3.1, "d24": 2.9, "d31": 0.9, "d32": 1.4, "d33": -2.1}, "elastic_constants_GPa": {"C11": 158, "C12": 36.5, "C13": 40.6, "C22": 144, "C23": 42.1, "C33": 89.3, "C44": 35.1, "C55": 30.1, "C66": 30.4}}, "structure": {"cell": {"a": 4.945, "b": 11.005, "c": 7.072}, "sites": [["Na", "2a", 0, 0, 0], ["Na", "2b", 0.5, 0, 0.3114], ["Ca", "4d", 0, 0.2162, 0.3846], ["C", "2a", 0, 0, 0.6123], ["C", "4e", 0.5, 0.2051, 0.0576], ["O", "2a", 0, 0, 0.4273], ["O", "4d", 0, 0.1018, 0.6992], ["O", "4e", 0.5, 0.1957, 0.4636], ["O", "8f", 0.2735, 0.1547, 0.1023]], "relaxed_in": "r²SCAN", "starting_structure": "a measured one from the Crystallography Open Database"}, "ground_state": {"method": "r²SCAN", "program": "dft", "energy_above_hull_meV_per_atom": 0, "magnetic_order": "none"}, "notes_on_the_results": {"notes": ["The longitudinal e is largest in size along (x, y, z) = (0.00, 0.86, 0.51), at +0.11 C/m². Of that, −0.03 comes from the electrons with the atoms held, and +0.14 from the atoms' shifts.", "A plate's most nearly longitudinal thickness vibration has a coupling k² of up to 0.2%, with the plate's normal along (x, y, z) = (0.00, 0.83, 0.56). Along it, the static permittivity with the cell held is 6.2, and the stiffness against stretching is 125 GPa. A shear thickness vibration's k² is up to 0.6%, with the normal along (x, y, z) = (0.00, 0.47, 0.88). Its motion is along (x, y, z) = (0.00, 0.80, −0.60), with an e of 0.11 C/m² in size and a stiffness at zero field of 35.0 GPa. The static permittivity along that normal is 6.7.", "In a film that its substrate holds in the plane, the transverse coefficient e₃₁,f, which is the charge on its faces for a stretch in the plane, is up to 0.18 C/m² in size, with the film's normal along c. With that normal, e₃₁,f is +0.18 C/m² for a stretch along (x, y, z) = (0.00, 1.00, 0.00), against +0.15 for one across that. Of the +0.18, −0.13 comes from the electrons with the atoms held, and +0.31 from the atoms' shifts. The harvesting figure e₃₁,f²/ε is up to 0.55 GPa, with the normal along c, where the film's relative permittivity is 6.9.", "In size, the largest longitudinal d is 2.1 pC/N, along c. The largest voltage coefficient g of a plate with electrodes on its faces, which is d over the free crystal's permittivity, both along its normal, is 34.7 mV m/N, along c. The largest shear coefficient of any cut is 3.3 pC/N in size, with the field along (x, y, z) = (0.00, 0.51, 0.86), and the shear in a plane that contains the field. The hydrostatic coefficient, which is the polarisation that an equal pressure on all sides gives, is 0.1 pC/N in size. For a field along the polar axis, in whichever sense gives the larger result, the least of the three principal strain coefficients is −1.4 pC/N."]}, "run_times": {"this_property": ["r²SCAN DFPT Γ-point phonons, permittivity and Born charges with their ground state (16 atoms, 48 k-points, further k-points of its own for the field's response): 28 s on 16 vCPUs (AMD EPYC).", "r²SCAN single point with Berry-phase polarisation, 7 runs (16 atoms, 80 k-points): 12 to 16 s each on 4 vCPUs (AMD EPYC), summing to 1.7 min.", "Together these used 14 vCPU-minutes."]}}